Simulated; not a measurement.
{"formula": "MgRuGa2", "space_group": "Cmcm", "property": "plasma frequency and Fermi velocity", "method": {"name": "r²SCAN", "program": "The DFT code and BoltzTraP2 26.3.1", "known_error": "In our tests on 28 metals, its plasma frequencies missed the measured ones by 13% in the median and were mostly too high, most of all in the magnets Fe and FeSn, at 1.7 and 2.6 times the measured."}, "notes": ["BoltzTraP2 interpolated the bands from 4930 irreducible k-points. The sums over the Fermi surface are at 300 K, without spin–orbit coupling. The plasma frequency is Drude's, unscreened. All electrons are taken to have one mean free path λ, which isn't calculated. Correlations that make electrons heavier are left out."], "structure": {"cell": {"a": 3.256, "b": 9.857, "c": 8.051}, "sites": [["Mg", "4c", 0, 0.0442, 0.25], ["Ru", "4c", 0, 0.7658, 0.25], ["Ga", "8f", 0, 0.3589, 0.0384]], "relaxed_in": "r²SCAN", "starting_structure": "a calculated one from the Alexandria database"}, "values": {"plasma_frequency_eV": 3.81, "rms_fermi_velocity_1e5_m_per_s": 5.68, "resistivity_times_mean_free_path_1e-16_ohm_m2": 20.7, "lowest_plasma_frequency_eV": 2.46, "highest_plasma_frequency_eV": 5.46, "resistivity_times_mean_free_path_along_best_axis_1e-16_ohm_m2": 10.7, "resistivity_times_mean_free_path_along_worst_axis_1e-16_ohm_m2": 47.5}, "ground_state": {"method": "r²SCAN", "program": "dft", "energy_above_hull_meV_per_atom": 72, "magnetic_order": "none"}, "notes_on_the_results": {"notes": ["The plasma frequency is 5.46 eV along c, 2.75 along a and 2.46 along b, with a root mean square of 3.81. On their own k-mesh, these sums have 0.28 states per eV and atom at the Fermi level.", "The resistivity times λ is 10.7 × 10⁻¹⁶ Ω m² along c, 32.8 along a and 47.5 along b, with a harmonic mean of 20.7.", "The remaining notes are on the crystal's structure and ground state.", "The crystal lies 72 meV per atom above another structure of this formula, one built by analogy with a form of MgCoGa₂, in space group P2_1/c."]}, "run_times": {"this_property": ["r²SCAN single point with band energies (8 atoms, 400 k-points, bands at 114 k-points): 23 s on 4 vCPUs (Intel Xeon).", "r²SCAN single point with band energies, 10 runs (8 atoms, 400 k-points): from 5 s (bands at 320 k-points) to 34 s (bands at 1,644 k-points) on 16 vCPUs, summing to 2.8 min.", "BoltzTraP2, band interpolation and Boltzmann transport, 4 runs (8 atoms, 4 bands): from 4 s (114 irreducible k-points) to 17 s (1,877 irreducible k-points) on 4 vCPUs (Intel Xeon), summing to 31 s.", "BoltzTraP2, band interpolation and Boltzmann transport (8 atoms, 4 bands, 4,930 irreducible k-points): 66 s on 32 vCPUs (AMD EPYC).", "Together these used 83 vCPU-minutes."]}}